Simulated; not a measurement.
{"formula": "HoIrSn", "space_group": "P-62m", "property": "electric field gradients and quadrupole couplings", "method": {"name": "r²SCAN", "program": "our DFT code", "known_error": "These runs use's own PAW data, which differ from the ground state's."}, "notes": ["The gradients are for atoms at rest. Vzz is the tensor's principal value of largest size. A coupling is the size of eQVzz/h, for the isotope's tabulated quadrupole moment Q (Stone, IAEA, INDC(NDS)-0833, 2021). A site's number counts its element's sites in the structure's order.", "Spin–orbit coupling is left out, which can move the gradients at and beside Ir and Sn. In our tests it moved some heavy elements' by next to nothing, and Bi's in Bi₂Se₃ by over half.", "In our tests on five metals of lanthanides with 4f in the core, each relaxed in both codes, our DFT code's and VASP's gradients at atoms other than the lanthanide and Pt differed by up to a quarter, and small ones and their asymmetries by more.", "Any hyperfine field from the 4f moments of Ho is left out.", "The remaining notes are on the crystal's structure and ground state.", "Ho is calculated as trivalent, with its 4f electrons held in the core, so their moment and levels are left out. Its PAW file is pslibrary's, regenerated with an added f projector that was set by agreement with VASP.", "The ground state's values with spin–orbit coupling are our DFT code's without it, plus the changes that VASP finds in r²SCAN, since our DFT code can't add it with our PAW files that hold 4f electrons in the core."], "caution": "Some of these results are doubtful; see the notes after them.", "values": {"sites": {"Ho": {"Vzz_1e21_V_per_m2": null}, "Ir1": {"Vzz_1e21_V_per_m2": 17.5, "asymmetry": 0.0, "Vzz_axis": "along c", "isotope": "191Ir", "quadrupole_coupling_size_MHz": 344, "highest_NQR_line_MHz": 172}, "Ir2": {"Vzz_1e21_V_per_m2": 42.1, "asymmetry": 0.0, "Vzz_axis": "along c", "isotope": "191Ir", "quadrupole_coupling_size_MHz": 830, "highest_NQR_line_MHz": 415}, "Sn": {"Vzz_1e21_V_per_m2": -4.03, "asymmetry": 0.98}}}, "structure": {"cell": {"a": 7.46, "c": 3.874}, "sites": [["Ho", "3f", 0.4052, 0, 0], ["Ir", "1a", 0, 0, 0], ["Ir", "2d", "1/3", "2/3", 0.5], ["Sn", "3g", 0.7388, 0, 0.5]], "relaxed_in": "r²SCAN", "starting_structure": "a calculated one from the Materials Project"}, "ground_state": {"method": "r²SCAN", "program": "our DFT code", "energy_above_hull_meV_per_atom": 0, "magnetic_order_without_4f_moments": "none"}, "notes_on_the_results": {"notes": ["In 10²¹ V/m², Vzz comes out as +6.08 (asymmetry 0.87) at Ho. That isn't given as a value, since the 4f electrons are frozen as a round shell, which leaves out their own gradient.", "By Löwdin's projections in our DFT code, Ir1's d orbitals hold 8.17 electrons, and dxy + dx²−y² − (dxz + dyz)/2 − dz² is +0.08, with z along the axis of Vzz; Ir2's d orbitals hold 8.19 electrons, and dxy + dx²−y² − (dxz + dyz)/2 − dz² is −0.05, with z along the axis of Vzz. These counts move charge from anions to cations, so they compare only between sites with like neighbours, and to about 0.03 electron. A positive imbalance makes Vzz more positive, but uneven p orbitals, which aren't counted, often outweigh it.", "The gradient at Ir1 and Ir2 is less sure than the known error says.", "At Sn, a coarser mesh of k-points may change the gradient by up to a quarter, or by 0.04 × 10²¹ V/m² where it is small.", "Where the asymmetry is near 1, Vzz's sign and axis say little.", "The remaining notes are on the crystal's structure and ground state.", "Learned potentials relaxed some other structures of this formula and put them higher, and DFT didn't calculate them, so one may still be lower."]}, "run_times": {"this_property": ["Our DFT code, r²SCAN single point with electric field gradients (9 atoms, 2,541 k-points): 73 s on 4 vCPUs (Intel Xeon).", "Our DFT code, r²SCAN single point with electric field gradients on a coarser k-mesh as a check (9 atoms, 1,377 k-points): 2.4 min on 4 vCPUs (Intel Xeon).", "Our DFT code, r²SCAN single point (9 atoms, 637 k-points): 37 s on 4 vCPUs (AMD EPYC).", "Together these used 17 vCPU-minutes."]}}